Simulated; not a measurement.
{"material": "amorphous Zr₅₇Pd₄₃", "family": "amorphous metals", "design": {"base": "Zr", "second": "Pd", "second_percent": 43, "third": null, "third_percent": 0, "fourth": null, "fourth_percent": 0}, "nominal_atomic_percent": {"Pd": 43.0, "Zr": 57.0}, "method": "One cell of this glass, which learned potentials quenched from the melt and DFT then relaxed. One cell's values scatter about the glass's. So fast a quench leaves more disorder than a real glass has, and the composition may really crystallise or unmix. VASP then calculated the cells in r²SCAN at one k-point, without spin. A cell counts as relaxed if no force is over 0.15 eV/Å. For the moduli, our DFT code relaxed the atoms of this cell further, to a tolerance of 0.01 eV/Å, in r²SCAN at one k-point, at VASP's volume and with spin treated as in VASP. No atom moved by more than 0.07 Å. Our DFT code then relaxed the atoms again under each of six strains, at ±1%. A cell gives no moduli if an atom then moves by over 0.15 Å. One k-point is coarse for a metal, so a finer mesh could move the moduli either way. The moduli are Voigt's averages, an upper bound. Neighbours are counted within the mean of their solid-angle shells, and their means are over the atoms. The mean bond length averages each kind of bond's median. The formation energy is from the elements' crystals and molecules, whose runs had their own cutoff and k-meshes, with no correction.", "check_against_measurements": {"summary": "Against measurements on amorphous metals, this method's mean error, and its root-mean-square error in a change, were: density 3% high and 9% (31 cases); Young's modulus 9% low and 17% (58 cases, and 2 with no value). Over amorphous materials of all sorts, they were 1% high and 2% for 50 bond lengths, and 1% high and 13% for 53 coordination numbers. No formation energy or thermal conductivity was compared. Magnetisations were compared almost only for alloys rich in Fe, Co and Ni. The spins start parallel, so a dilute alloy can keep a moment here and really be no ferromagnet, as Co₄₅Y₅₅ did, with 0.12 T. Moduli for which DFT relaxed the atoms under strain, as here, weren't compared with measurements. In those that were, a learned potential proposed how the atoms shift, which relaxes them less fully, and so gives stiffer values. So this record's method is probably further below measured moduli, on average, than that comparison shows.", "properties": {"density": {"bar": "missed, with an error in a change of 9%, against a bar of 5.5% and 80% for predicting no change", "least_change_taken_as_resolved": "10%"}, "Young's modulus": {"bar": "unchecked", "least_change_taken_as_resolved": "22%"}}}, "atoms_in_the_cell": {"Pd": 43, "Zr": 57}, "density_g_per_cm3": 8.312, "youngs_modulus_gpa": 67.953, "mean_coordination": 12.16, "mean_bond_length_angstrom": 3.026, "formation_energy_ev_per_atom": -0.5, "bulk_modulus_gpa": 129.846, "shear_modulus_gpa": 24.049, "failures": [], "structure_from_the_learned_potential": {"cubic_cell_side_angstrom": 12.508, "positions_angstrom": {"Pd": [[1.328, 2.264, 1.993], [0.351, 11.836, 5.193], [7.817, 11.056, 0.653], [7.404, 3.885, 0.411], [0.508, 8.956, 0.493], [8.529, 8.183, 0.806], [5.31, 10.288, 10.277], [6.21, 0.204, 2.518], [11.183, 7.251, 12.3], [2.403, 5.423, 9.763], [5.518, 5.446, 1.826], [0.991, 6.291, 1.116], [8.985, 7.091, 10.802], [3.843, 1.83, 11.261], [0.888, 3.508, 4.553], [4.315, 4.469, 12.041], [0.183, 3.431, 9.621], [6.894, 0.292, 6.759], [12.026, 6.022, 4.943], [1.235, 1.295, 10.717], [0.389, 11.37, 11.747], [4.26, 8.101, 5.92], [5.15, 5.098, 9.486], [2.119, 8.546, 2.62], [8.646, 10.491, 5.904], [11.631, 4.14, 12.262], [1.339, 9.641, 9.524], [6.64, 7.802, 9.658], [9.455, 10.876, 8.648], [5.321, 0.656, 9.122], [10.11, 12.425, 1.923], [8.084, 2.603, 5.784], [7.072, 8.188, 5.362], [11.962, 7.686, 8.142], [8.049, 2.262, 8.471], [3.472, 5.573, 7.202], [9.97, 2.871, 1.894], [1.376, 11.784, 7.756], [0.244, 8.79, 5.02], [9.8, 5.52, 3.419], [10.023, 12.01, 11.443], [10.432, 5.703, 7.16], [3.767, 10.15, 7.772]], "Zr": [[6.48, 6.189, 11.823], [10.627, 3.478, 5.172], [0.687, 4.928, 7.318], [4.946, 2.445, 1.389], [11.071, 5.667, 9.931], [7.519, 6.827, 2.936], [3.797, 0.414, 6.837], [11.711, 10.178, 7.144], [8.031, 5.051, 9.109], [9.893, 7.946, 5.224], [11.209, 9.371, 10.307], [3.153, 3.283, 5.774], [3.994, 7.893, 10.04], [11.774, 1.232, 3.648], [10.531, 10.056, 0.787], [8.403, 0.49, 3.99], [2.119, 6.528, 4.555], [5.275, 5.284, 4.736], [2.947, 2.906, 8.889], [5.435, 12.188, 12.105], [3.484, 6.944, 0.547], [11.64, 7.796, 2.675], [3.067, 4.397, 2.626], [11.815, 1.259, 0.236], [2.893, 9.903, 12.283], [10.527, 3.136, 8.12], [2.985, 11.876, 9.925], [7.661, 9.923, 3.061], [11.635, 0.264, 9.396], [6.553, 10.266, 7.883], [8.116, 5.314, 5.891], [2.506, 0.365, 0.553], [6.269, 2.762, 10.721], [0.844, 11.03, 2.362], [5.771, 3.265, 7.361], [7.891, 0.146, 9.95], [12.209, 4.483, 2.443], [7.614, 3.625, 3.152], [5.614, 10.83, 5.102], [5.816, 8.971, 0.375], [4.785, 8.141, 3.306], [1.786, 3.824, 12.064], [0.519, 1.677, 6.758], [8.105, 9.687, 10.861], [1.085, 7.271, 10.874], [2.672, 0.799, 3.894], [8.05, 1.228, 0.566], [2.021, 7.948, 7.459], [9.547, 2.889, 10.959], [10.686, 10.698, 3.999], [9.935, 0.444, 6.602], [8.987, 8.019, 8.046], [5.539, 1.797, 4.611], [4.179, 10.963, 2.382], [2.565, 10.184, 5.107], [5.945, 6.739, 7.403], [9.474, 5.492, 0.694]]}}, "structure_relaxed_by_dft": {"cubic_cell_side_angstrom": 12.5, "positions_angstrom": {"Pd": [[1.364, 2.23, 2.028], [0.429, 11.85, 5.198], [7.827, 11.038, 0.636], [7.241, 3.838, 0.485], [0.468, 8.963, 0.5], [8.514, 8.157, 0.811], [5.332, 10.301, 10.247], [6.348, 0.159, 2.554], [11.116, 7.224, 12.318], [2.265, 5.482, 9.695], [5.555, 5.639, 1.923], [0.996, 6.308, 1.132], [8.948, 7.095, 10.793], [3.839, 1.835, 11.194], [0.913, 3.617, 4.521], [4.401, 4.326, 12.249], [0.165, 3.399, 9.617], [6.945, 0.238, 6.756], [12.046, 6.054, 4.901], [1.234, 1.264, 10.704], [0.367, 11.359, 11.723], [4.262, 8.053, 5.9], [5.042, 5.064, 9.568], [2.18, 8.5, 2.551], [8.682, 10.492, 5.852], [11.588, 4.114, 12.225], [1.333, 9.639, 9.457], [6.546, 7.827, 9.687], [9.455, 10.875, 8.606], [5.321, 0.633, 9.108], [10.16, 12.425, 1.877], [8.048, 2.604, 5.74], [7.078, 8.182, 5.431], [11.913, 7.732, 8.238], [8.098, 2.228, 8.443], [3.476, 5.532, 7.196], [9.945, 2.828, 1.953], [1.289, 11.924, 7.862], [0.271, 8.798, 4.978], [9.832, 5.471, 3.378], [10.019, 12.095, 11.488], [10.432, 5.759, 7.171], [3.693, 10.15, 7.717]], "Zr": [[6.455, 6.119, 11.751], [10.617, 3.501, 5.155], [0.647, 4.933, 7.254], [4.876, 2.256, 1.54], [11.08, 5.643, 9.946], [7.638, 6.882, 3.045], [3.753, 0.453, 6.879], [11.754, 10.192, 7.131], [8.039, 5.062, 9.111], [9.938, 8.021, 5.291], [11.211, 9.417, 10.318], [3.186, 3.273, 5.708], [3.886, 7.99, 10.013], [11.772, 1.248, 3.633], [10.469, 10.035, 0.786], [8.503, 0.486, 4.005], [2.184, 6.51, 4.515], [5.316, 5.246, 4.769], [2.871, 2.938, 8.828], [5.439, 12.144, 12.089], [3.485, 6.883, 0.436], [11.582, 7.763, 2.667], [3.109, 4.426, 2.587], [11.857, 1.282, 0.244], [2.87, 9.898, 12.286], [10.558, 3.163, 8.095], [3.0, 11.846, 9.898], [7.629, 9.958, 3.07], [11.591, 0.324, 9.379], [6.549, 10.247, 7.863], [8.123, 5.339, 5.926], [2.5, 0.383, 0.495], [6.252, 2.718, 10.722], [0.895, 11.014, 2.322], [5.788, 3.239, 7.413], [7.932, 0.131, 9.948], [12.235, 4.431, 2.38], [7.576, 3.625, 3.179], [5.581, 10.734, 5.158], [5.796, 8.909, 0.326], [4.82, 8.162, 3.239], [1.809, 3.831, 12.047], [0.502, 1.748, 6.694], [8.104, 9.674, 10.826], [0.995, 7.308, 10.91], [2.678, 0.756, 3.893], [8.019, 1.243, 0.569], [1.936, 7.927, 7.357], [9.45, 2.938, 10.948], [10.752, 10.701, 3.977], [10.019, 0.447, 6.572], [8.948, 7.995, 8.03], [5.565, 1.654, 4.685], [4.223, 11.013, 2.372], [2.579, 10.145, 5.039], [5.923, 6.683, 7.453], [9.391, 5.44, 0.665]]}}, "run_times": ["tight r²SCAN relaxation in our DFT code, 6 runs (100 atoms): 27 to 140 s each on 16 vCPUs (AMD EPYC).", "r²SCAN relaxations in our DFT code at a strain of each sign, 20 runs (100 atoms): 63 to 287 s each on 16 vCPUs (AMD EPYC, Intel Xeon)."]}